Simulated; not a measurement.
{"material": "amorphous Al₀.₅Pr₀.₅O₁.₂₉N₀.₁₄ on 4H-SiC", "family": "amorphous insulators on GaN and silicon carbide", "design": {"channel": "4H-SiC", "host": "Al", "guest": "Pr", "share": 0.5, "nitrogen": 0.1}, "what": "one periodic stack of amorphous Al₀.₅Pr₀.₅O₁.₂₉N₀.₁₄ and 4H-SiC(0001), with two interfaces", "formula": "Al21Pr21C120H24N8O63Si120", "method": "Quenched from the melt with the learned potential PET-MAD, and partly relaxed in r²SCAN (our DFT code) with the channel's inner planes held. The barriers use this stack's line-up, HSE06 edges for the channel, and dielectric-dependent PBE0 edges for the vibrating glass. The channel is two mirrored halves, whose backs are capped with hydrogen and face each other across a gap.", "check_against_measurements": {"summary": "Barriers for holes were compared with 18 photoemission values from three groups, mostly of simple oxides on GaN. A change of insulator within one group's values was 0.63 eV off, against 1.03 eV for predicting no change, but among the metal oxides alone it was hardly better than predicting no change. Barriers for electrons failed the same check (1.6 eV off, no better than no change), and oxynitrides, the interface's own dipole and the other properties are unchecked.", "properties": {"barrier for holes": {"bar": "missed, with an error in a change of 0.63 eV, where 0.5 was allowed and predicting no change gives 1.03", "least_change_taken_as_resolved": "0.65 eV"}}, "failed": {"barrier for electrons": "an error in a change of 1.63 eV, against a bar of 0.50 and 1.60 for predicting no change"}}, "known_limit": "Against 12 measured cases on GaN and SiC, ten of this method's conduction edges were within about 0.8 eV, as often high as low. MgO's was about 3 eV too low, and that of an oxide of Al and Ti 1.5 eV too high. So a change in the barrier for electrons between insulators was no better than predicting none. Where our DFT code holds a lanthanide's 4f shell in the core, it uses pslibrary's PAW files with an added f projector. That projector was set by agreement with VASP, so a repeat in VASP isn't wholly independent.", "caveats": ["The learned potential treated Pr as La. DFT has Pr with its 4f shell in the core, so the edges leave out any 4f levels.", "By our own rule, a cell is partly crystallised if its cations' strongest Bragg peak is over half a perfect crystal's. Glassy ones have 0.15 to 0.4 of it, and some lie between.", "The hybrid's gaps of these glasses can miss those of real films by about 2 eV either way. Silica's is 9.9 eV against a measured 8.9 (Afanas'ev and Stesmans, 2000), and MgO's barriers on GaN are 2.3 eV for holes and 0.1 for electrons, against a measured 1.2 and 2.8 (Supardan and colleagues, 2019)."], "against_photoemission": "This very pair wasn't compared. In the check's Al₂O₃ on 4H-SiC, the insulator's conduction edge over the channel's valence edge is 0.82 eV below one group's measured value, and the barrier for holes is 0.71 eV above one group's measured value. In the check's Al₂Hf₂O₇ on 4H-SiC, the insulator's conduction edge over the channel's valence edge is 0.24 eV below one group's measured value, and the barrier for holes is 1.01 eV above one group's measured value. Nitrogen moves the valence edge, and this design may miss by another amount.", "quench_ps": 14.1, "partly_crystallised": false, "strongest_bragg_peak_of_the_cations": 0.24, "barriers_ev": {"electrons": 0.703, "holes": 1.281}, "r2scan_gap_at_one_k_point_ev": 2.975, "largest_force_left_ev_angstrom": 0.446, "structure_from_learned_potential": {"lattice_angstrom": [[9.228, 5.328, 0.0], [-9.228, 5.328, 0.0], [0.0, 0.0, 45.994]], "sites_fractional": [["Si", 0.9988, 0.5043, 0.5951], ["Si", 0.1694, 0.8368, 0.5964], ["Si", 0.006, 0.0029, 0.5959], ["Si", 0.165, 0.3412, 0.5963], ["Si", 0.3337, 0.6741, 0.5964], ["Si", 0.3355, 0.1707, 0.5955], ["Si", 0.5049, 0.5086, 0.5968], ["Si", 0.6691, 0.8363, 0.5972], ["Si", 0.5094, 0.0042, 0.5956], ["Si", 0.6663, 0.332, 0.5943], ["Si", 0.8322, 0.6658, 0.596], ["Si", 0.8398, 0.1741, 0.595], ["C", 0.1662, 0.6704, 0.5822], ["C", 0.3376, 0.003, 0.5831], ["C", 0.1687, 0.1728, 0.5826], ["C", 0.3355, 0.5052, 0.5834], ["C", 0.5039, 0.8359, 0.5824], ["C", 0.5013, 0.3381, 0.5829], ["C", 0.6698, 0.6719, 0.5825], ["C", 0.837, 0.0032, 0.5837], ["C", 0.671, 0.1697, 0.5811], ["C", 0.8319, 0.5011, 0.5817], ["C", 0.0014, 0.834, 0.5829], ["C", 0.0021, 0.3396, 0.5814], ["Si", 0.1665, 0.6675, 0.5411], ["Si", 0.334, 0.0001, 0.5413], ["Si", 0.1668, 0.1679, 0.5412], ["Si", 0.3337, 0.5009, 0.5416], ["Si", 0.5008, 0.8335, 0.5412], ["Si", 0.4999, 0.3343, 0.5412], ["Si", 0.6669, 0.6677, 0.5412], ["Si", 0.8337, 0.0001, 0.5415], ["Si", 0.6674, 0.167, 0.5405], ["Si", 0.8331, 0.5002, 0.5407], ["Si", 0.0001, 0.8331, 0.5413], ["Si", 0.0004, 0.3344, 0.5406], ["C", 0.1667, 0.5, 0.5275], ["C", 0.3333, 0.8333, 0.5275], ["C", 0.1667, 1.0, 0.5275], ["C", 0.3333, 0.3333, 0.5275], ["C", 0.5, 0.6667, 0.5275], ["C", 0.5, 0.1667, 0.5275], ["C", 0.6667, 0.5, 0.5275], ["C", 0.8333, 0.8333, 0.5275], ["C", 0.6667, 1.0, 0.5275], ["C", 0.8333, 0.3333, 0.5275], ["C", 0.0, 0.6667, 0.5275], ["C", 0.0, 0.1667, 0.5275], ["Si", 0.1667, 0.5, 0.4863], ["Si", 0.3333, 0.8333, 0.4863], ["Si", 0.1667, 1.0, 0.4863], ["Si", 0.3333, 0.3333, 0.4863], ["Si", 0.5, 0.6667, 0.4863], ["Si", 0.5, 0.1667, 0.4863], ["Si", 0.6667, 0.5, 0.4863], ["Si", 0.8333, 0.8333, 0.4863], ["Si", 0.6667, 1.0, 0.4863], ["Si", 0.8333, 0.3333, 0.4863], ["Si", 0.0, 0.6667, 0.4863], ["Si", 0.0, 0.1667, 0.4863], ["C", 0.1667, 0.6667, 0.4726], ["C", 0.3333, 0.0, 0.4726], ["C", 0.1667, 0.1667, 0.4726], ["C", 0.3333, 0.5, 0.4726], ["C", 0.5, 0.8333, 0.4726], ["C", 0.5, 0.3333, 0.4726], ["C", 0.6667, 0.6667, 0.4726], ["C", 0.8333, 0.0, 0.4726], ["C", 0.6667, 0.1667, 0.4726], ["C", 0.8333, 0.5, 0.4726], ["C", 0.0, 0.8333, 0.4726], ["C", 0.0, 0.3333, 0.4726], ["Si", 0.1667, 0.6667, 0.4316], ["Si", 0.3333, 0.0, 0.4316], ["Si", 0.1667, 0.1667, 0.4316], ["Si", 0.3333, 0.5, 0.4316], ["Si", 0.5, 0.8333, 0.4316], ["Si", 0.5, 0.3333, 0.4316], ["Si", 0.6667, 0.6667, 0.4316], ["Si", 0.8333, 0.0, 0.4316], ["Si", 0.6667, 0.1667, 0.4316], ["Si", 0.8333, 0.5, 0.4316], ["Si", 0.0, 0.8333, 0.4316], ["Si", 0.0, 0.3333, 0.4316], ["C", 1.0, 0.5, 0.418], ["C", 0.1667, 0.8333, 0.418], ["C", 0.0, 0.0, 0.418], ["C", 0.1667, 0.3333, 0.418], ["C", 0.3333, 0.6667, 0.418], ["C", 0.3333, 0.1667, 0.418], ["C", 0.5, 0.5, 0.418], ["C", 0.6667, 0.8333, 0.418], ["C", 0.5, 1.0, 0.418], ["C", 0.6667, 0.3333, 0.418], ["C", 0.8333, 0.6667, 0.418], ["C", 0.8333, 0.1667, 0.418], ["Si", 1.0, 0.5, 0.3768], ["Si", 0.1667, 0.8333, 0.3768], ["Si", 0.0, 0.0, 0.3768], ["Si", 0.1667, 0.3333, 0.3768], ["Si", 0.3333, 0.6667, 0.3768], ["Si", 0.3333, 0.1667, 0.3768], ["Si", 0.5, 0.5, 0.3768], ["Si", 0.6667, 0.8333, 0.3768], ["Si", 0.5, 1.0, 0.3768], ["Si", 0.6667, 0.3333, 0.3768], ["Si", 0.8333, 0.6667, 0.3768], ["Si", 0.8333, 0.1667, 0.3768], ["C", 0.1667, 0.6667, 0.3631], ["C", 0.3333, 0.0, 0.3631], ["C", 0.1667, 0.1667, 0.3631], ["C", 0.3333, 0.5, 0.3631], ["C", 0.5, 0.8333, 0.3631], ["C", 0.5, 0.3333, 0.3631], ["C", 0.6667, 0.6667, 0.3631], ["C", 0.8333, 0.0, 0.3631], ["C", 0.6667, 0.1667, 0.3631], ["C", 0.8333, 0.5, 0.3631], ["C", 0.0, 0.8333, 0.3631], ["C", 0.0, 0.3333, 0.3631], ["H", 0.1667, 0.6667, 0.3399], ["H", 0.3333, 0.0, 0.3399], ["H", 0.1667, 0.1667, 0.3399], ["H", 0.3333, 0.5, 0.3399], ["H", 0.5, 0.8333, 0.3399], ["H", 0.5, 0.3333, 0.3399], ["H", 0.6667, 0.6667, 0.3399], ["H", 0.8333, 0.0, 0.3399], ["H", 0.6667, 0.1667, 0.3399], ["H", 0.8333, 0.5, 0.3399], ["H", 0.0, 0.8333, 0.3399], ["H", 0.0, 0.3333, 0.3399], ["Si", 0.9992, 0.4993, 0.0021], ["Si", 0.1687, 0.8383, 0.9988], ["Si", 0.0039, 0.0015, 0.9995], ["Si", 0.1616, 0.3301, 0.0029], ["Si", 0.333, 0.6646, 0.0001], ["Si", 0.3381, 0.1709, 0.0012], ["Si", 0.4996, 0.4983, 0.001], ["Si", 0.6659, 0.8315, 0.9982], ["Si", 0.4999, 0.9989, 0.9994], ["Si", 0.6676, 0.3344, 0.001], ["Si", 0.833, 0.6655, 0.9971], ["Si", 0.8298, 0.1652, 0.999], ["C", 0.1681, 0.6699, 0.0128], ["C", 0.3345, 0.0006, 0.0135], ["C", 0.1676, 0.1667, 0.0143], ["C", 0.3316, 0.4981, 0.0143], ["C", 0.4994, 0.8318, 0.0128], ["C", 0.5024, 0.3355, 0.0146], ["C", 0.6673, 0.6661, 0.0125], ["C", 0.8341, 0.9991, 0.0121], ["C", 0.6649, 0.1651, 0.0139], ["C", 0.8335, 0.502, 0.0137], ["C", 0.9995, 0.8324, 0.0125], ["C", 0.9967, 0.3308, 0.0149], ["Si", 0.1673, 0.6681, 0.0546], ["Si", 0.3335, 0.9998, 0.0547], ["Si", 0.1664, 0.1662, 0.0552], ["Si", 0.3333, 0.5, 0.0553], ["Si", 0.5001, 0.8333, 0.0544], ["Si", 0.5006, 0.3337, 0.0553], ["Si", 0.6674, 0.6669, 0.0542], ["Si", 0.8334, 0.9996, 0.054], ["Si", 0.6663, 0.1662, 0.0547], ["Si", 0.8331, 0.5008, 0.0548], ["Si", 0.9995, 0.8328, 0.0541], ["Si", 0.9988, 0.3323, 0.0554], ["C", 0.1667, 0.5, 0.0683], ["C", 0.3333, 0.8333, 0.0683], ["C", 0.1667, 1.0, 0.0683], ["C", 0.3333, 0.3333, 0.0683], ["C", 0.5, 0.6667, 0.0683], ["C", 0.5, 0.1667, 0.0683], ["C", 0.6667, 0.5, 0.0683], ["C", 0.8333, 0.8333, 0.0683], ["C", 0.6667, 1.0, 0.0683], ["C", 0.8333, 0.3333, 0.0683], ["C", 0.0, 0.6667, 0.0683], ["C", 0.0, 0.1667, 0.0683], ["Si", 0.1667, 0.5, 0.1095], ["Si", 0.3333, 0.8333, 0.1095], ["Si", 0.1667, 1.0, 0.1095], ["Si", 0.3333, 0.3333, 0.1095], ["Si", 0.5, 0.6667, 0.1095], ["Si", 0.5, 0.1667, 0.1095], ["Si", 0.6667, 0.5, 0.1095], ["Si", 0.8333, 0.8333, 0.1095], ["Si", 0.6667, 1.0, 0.1095], ["Si", 0.8333, 0.3333, 0.1095], ["Si", 0.0, 0.6667, 0.1095], ["Si", 0.0, 0.1667, 0.1095], ["C", 0.1667, 0.6667, 0.1232], ["C", 0.3333, 0.0, 0.1232], ["C", 0.1667, 0.1667, 0.1232], ["C", 0.3333, 0.5, 0.1232], ["C", 0.5, 0.8333, 0.1232], ["C", 0.5, 0.3333, 0.1232], ["C", 0.6667, 0.6667, 0.1232], ["C", 0.8333, 0.0, 0.1232], ["C", 0.6667, 0.1667, 0.1232], ["C", 0.8333, 0.5, 0.1232], ["C", 0.0, 0.8333, 0.1232], ["C", 0.0, 0.3333, 0.1232], ["Si", 0.1667, 0.6667, 0.1642], ["Si", 0.3333, 0.0, 0.1642], ["Si", 0.1667, 0.1667, 0.1642], ["Si", 0.3333, 0.5, 0.1642], ["Si", 0.5, 0.8333, 0.1642], ["Si", 0.5, 0.3333, 0.1642], ["Si", 0.6667, 0.6667, 0.1642], ["Si", 0.8333, 0.0, 0.1642], ["Si", 0.6667, 0.1667, 0.1642], ["Si", 0.8333, 0.5, 0.1642], ["Si", 0.0, 0.8333, 0.1642], ["Si", 0.0, 0.3333, 0.1642], ["C", 1.0, 0.5, 0.1778], ["C", 0.1667, 0.8333, 0.1778], ["C", 0.0, 0.0, 0.1778], ["C", 0.1667, 0.3333, 0.1778], ["C", 0.3333, 0.6667, 0.1778], ["C", 0.3333, 0.1667, 0.1778], ["C", 0.5, 0.5, 0.1778], ["C", 0.6667, 0.8333, 0.1778], ["C", 0.5, 1.0, 0.1778], ["C", 0.6667, 0.3333, 0.1778], ["C", 0.8333, 0.6667, 0.1778], ["C", 0.8333, 0.1667, 0.1778], ["Si", 1.0, 0.5, 0.219], ["Si", 0.1667, 0.8333, 0.219], ["Si", 0.0, 0.0, 0.219], ["Si", 0.1667, 0.3333, 0.219], ["Si", 0.3333, 0.6667, 0.219], ["Si", 0.3333, 0.1667, 0.219], ["Si", 0.5, 0.5, 0.219], ["Si", 0.6667, 0.8333, 0.219], ["Si", 0.5, 1.0, 0.219], ["Si", 0.6667, 0.3333, 0.219], ["Si", 0.8333, 0.6667, 0.219], ["Si", 0.8333, 0.1667, 0.219], ["C", 0.1667, 0.6667, 0.2327], ["C", 0.3333, 0.0, 0.2327], ["C", 0.1667, 0.1667, 0.2327], ["C", 0.3333, 0.5, 0.2327], ["C", 0.5, 0.8333, 0.2327], ["C", 0.5, 0.3333, 0.2327], ["C", 0.6667, 0.6667, 0.2327], ["C", 0.8333, 0.0, 0.2327], ["C", 0.6667, 0.1667, 0.2327], ["C", 0.8333, 0.5, 0.2327], ["C", 0.0, 0.8333, 0.2327], ["C", 0.0, 0.3333, 0.2327], ["H", 0.1667, 0.6667, 0.2559], ["H", 0.3333, 0.0, 0.2559], ["H", 0.1667, 0.1667, 0.2559], ["H", 0.3333, 0.5, 0.2559], ["H", 0.5, 0.8333, 0.2559], ["H", 0.5, 0.3333, 0.2559], ["H", 0.6667, 0.6667, 0.2559], ["H", 0.8333, 0.0, 0.2559], ["H", 0.6667, 0.1667, 0.2559], ["H", 0.8333, 0.5, 0.2559], ["H", 0.0, 0.8333, 0.2559], ["H", 0.0, 0.3333, 0.2559], ["N", 0.2024, 0.0958, 0.6864], ["Pr", 0.5704, 0.2419, 0.7746], ["O", 0.3789, 0.8633, 0.6734], ["O", 0.4091, 0.6164, 0.8102], ["Pr", 0.4983, 0.797, 0.9221], ["O", 0.4872, 0.7826, 0.8656], ["Pr", 0.2025, 0.9725, 0.7985], ["O", 0.6417, 0.4434, 0.8281], ["O", 0.668, 0.3185, 0.6306], ["O", 0.9717, 0.5204, 0.7295], ["O", 0.3231, 0.4746, 0.9141], ["O", 0.8137, 0.6418, 0.6317], ["Al", 0.9963, 0.859, 0.8658], ["O", 0.8509, 0.1903, 0.6309], ["O", 0.8142, 0.3052, 0.7733], ["Al", 0.4293, 0.6451, 0.7115], ["Pr", 0.2559, 0.7197, 0.8448], ["O", 0.7196, 0.8776, 0.8006], ["Al", 0.1927, 0.5126, 0.8969], ["Al", 0.4713, 0.3001, 0.8362], ["O", 0.5483, 0.0184, 0.6306], ["O", 0.5531, 0.0373, 0.7524], ["O", 0.9719, 0.7875, 0.9014], ["Pr", 0.0251, 0.6472, 0.9272], ["O", 0.6223, 0.6671, 0.9053], ["Al", 0.2158, 0.7288, 0.6578], ["O", 0.3279, 0.6974, 0.6309], ["Pr", 0.8912, 0.0259, 0.671], ["Pr", 0.177, 0.1933, 0.7312], ["N", 0.0164, 0.3961, 0.9125], ["N", 0.2108, 0.478, 0.8591], ["O", 0.1753, 0.8593, 0.9624], ["O", 0.2382, 0.7693, 0.7959], ["Al", 0.8556, 0.8193, 0.8028], ["O", 0.3258, 0.1636, 0.6312], ["Al", 0.2972, 0.4324, 0.8009], ["O", 0.332, 0.6429, 0.9641], ["O", 0.6091, 0.2052, 0.915], ["Pr", 0.4775, 0.7973, 0.7731], ["N", 0.963, 0.514, 0.8358], ["O", 0.0081, 0.0053, 0.8008], ["O", 0.519, 0.7014, 0.6776], ["Al", 0.0213, 0.3885, 0.6575], ["O", 0.9069, 0.73, 0.7753], ["Al", 0.3212, 0.4791, 0.9518], ["O", 0.1728, 0.8474, 0.6334], ["Pr", 0.8889, 0.1355, 0.789], ["O", 0.2444, 0.7007, 0.9017], ["Pr", 0.4101, 0.0582, 0.8821], ["Pr", 0.3261, 0.355, 0.6642], ["Al", 0.4895, 0.482, 0.7435], ["O", 0.6624, 0.329, 0.9654], ["O", 0.8065, 0.7936, 0.6844], ["O", 0.7742, 0.4947, 0.8845], ["Pr", 0.9954, 0.5585, 0.7814], ["O", 0.8336, 0.6616, 0.9613], ["O", 0.9326, 0.2161, 0.8439], ["Al", 0.0499, 0.4005, 0.8353], ["O", 0.3545, 0.3833, 0.7692], ["O", 0.4783, 0.4853, 0.9651], ["Al", 0.6635, 0.6682, 0.6592], ["O", 0.9687, 0.0068, 0.8756], ["O", 0.6835, 0.5189, 0.6775], ["O", 0.0316, 0.0108, 0.9637], ["O", 0.4432, 0.2919, 0.8747], ["O", 0.3701, 0.4463, 0.7122], ["Al", 0.1825, 0.0112, 0.6508], ["Al", 0.1978, 0.0311, 0.9478], ["O", 0.6261, 0.4383, 0.7426], ["Pr", 0.3554, 0.9595, 0.7149], ["O", 0.0271, 0.0011, 0.6315], ["O", 0.3001, 0.0859, 0.7537], ["O", 0.3293, 0.336, 0.8288], ["Pr", 0.5053, 0.5866, 0.8557], ["O", 0.1491, 0.3522, 0.632], ["Al", 0.5401, 0.8756, 0.66], ["O", 0.0235, 0.2704, 0.686], ["Al", 0.657, 0.1709, 0.9495], ["O", 0.1126, 0.3913, 0.799], ["Al", 0.7859, 0.479, 0.6521], ["N", 0.313, 0.7051, 0.7295], ["O", 0.9877, 0.5064, 0.631], ["Al", 0.6983, 0.1774, 0.6512], ["N", 0.678, 0.0508, 0.6811], ["Pr", 0.6019, 0.4442, 0.9219], ["O", 0.154, 0.3385, 0.9658], ["O", 0.1133, 0.7555, 0.692], ["Al", 0.8151, 0.556, 0.8461], ["Al", 0.991, 0.3344, 0.9492], ["O", 0.9395, 0.1324, 0.741], ["O", 0.6687, 0.832, 0.6338], ["Pr", 0.8324, 0.6574, 0.7192], ["Pr", 0.8455, 0.8833, 0.9262], ["O", 0.5115, 0.0055, 0.9634], ["O", 0.3389, 0.1742, 0.9661], ["N", 0.827, 0.1783, 0.9618], ["N", 0.8467, 0.7435, 0.8402], ["Pr", 0.174, 0.2258, 0.876], ["O", 0.178, 0.9117, 0.8535], ["O", 0.6137, 0.0987, 0.8573], ["O", 0.832, 0.3585, 0.6718], ["O", 0.6614, 0.8263, 0.963], ["Pr", 0.7365, 0.9669, 0.8558], ["Pr", 0.8217, 0.2448, 0.7188], ["O", 0.429, 0.1409, 0.8184], ["O", 0.5596, 0.6708, 0.7403], ["O", 0.1571, 0.5519, 0.6758], ["O", 0.0031, 0.4911, 0.9669], ["Pr", 0.8058, 0.2936, 0.8803], ["Al", 0.1363, 0.6197, 0.7102], ["O", 0.2284, 0.0786, 0.9116], ["O", 0.712, 0.9831, 0.9053], ["O", 0.5174, 0.5231, 0.6325]]}, "structure_after_r2scan": {"lattice_angstrom": [[9.228, 5.328, 0.0], [-9.228, 5.328, 0.0], [0.0, 0.0, 45.994]], "sites_fractional": [["Si", 0.9967, 0.502, 0.5949], ["Si", 0.1678, 0.8342, 0.5961], ["Si", 0.0049, 0.0012, 0.5957], ["Si", 0.1641, 0.3393, 0.596], ["Si", 0.3329, 0.6723, 0.5965], ["Si", 0.3344, 0.168, 0.5953], ["Si", 0.504, 0.5063, 0.5967], ["Si", 0.6692, 0.8341, 0.5971], ["Si", 0.5084, 0.0019, 0.5957], ["Si", 0.6654, 0.33, 0.5943], ["Si", 0.831, 0.6637, 0.5959], ["Si", 0.8392, 0.1721, 0.5949], ["C", 0.1651, 0.6681, 0.5821], ["C", 0.3368, 0.0006, 0.583], ["C", 0.168, 0.1711, 0.5824], ["C", 0.3349, 0.5037, 0.5834], ["C", 0.5032, 0.834, 0.5824], ["C", 0.5004, 0.3358, 0.5828], ["C", 0.6688, 0.6698, 0.5822], ["C", 0.8365, 0.0018, 0.5834], ["C", 0.6701, 0.1677, 0.5811], ["C", 0.8306, 0.4993, 0.5813], ["C", 0.0003, 0.8323, 0.5827], ["C", 0.001, 0.3378, 0.5812], ["Si", 0.1663, 0.667, 0.5411], ["Si", 0.334, 0.9997, 0.5414], ["Si", 0.1668, 0.1678, 0.5413], ["Si", 0.3337, 0.5007, 0.5417], ["Si", 0.5007, 0.8331, 0.5414], ["Si", 0.4998, 0.3339, 0.5413], ["Si", 0.6668, 0.6673, 0.5413], ["Si", 0.8336, 0.9999, 0.5415], ["Si", 0.6673, 0.1667, 0.5406], ["Si", 0.8328, 0.4999, 0.5407], ["Si", 0.9998, 0.8326, 0.5413], ["Si", 0.0002, 0.3342, 0.5407], ["C", 0.1667, 0.5, 0.5275], ["C", 0.3333, 0.8333, 0.5275], ["C", 0.1667, 1.0, 0.5275], ["C", 0.3333, 0.3333, 0.5275], ["C", 0.5, 0.6667, 0.5275], ["C", 0.5, 0.1667, 0.5275], ["C", 0.6667, 0.5, 0.5275], ["C", 0.8333, 0.8333, 0.5275], ["C", 0.6667, 1.0, 0.5275], ["C", 0.8333, 0.3333, 0.5275], ["C", 0.0, 0.6667, 0.5275], ["C", 0.0, 0.1667, 0.5275], ["Si", 0.1667, 0.5, 0.4863], ["Si", 0.3333, 0.8333, 0.4863], ["Si", 0.1667, 1.0, 0.4863], ["Si", 0.3333, 0.3333, 0.4863], ["Si", 0.5, 0.6667, 0.4863], ["Si", 0.5, 0.1667, 0.4863], ["Si", 0.6667, 0.5, 0.4863], ["Si", 0.8333, 0.8333, 0.4863], ["Si", 0.6667, 1.0, 0.4863], ["Si", 0.8333, 0.3333, 0.4863], ["Si", 0.0, 0.6667, 0.4863], ["Si", 0.0, 0.1667, 0.4863], ["C", 0.1667, 0.6667, 0.4726], ["C", 0.3333, 0.0, 0.4726], ["C", 0.1667, 0.1667, 0.4726], ["C", 0.3333, 0.5, 0.4726], ["C", 0.5, 0.8333, 0.4726], ["C", 0.5, 0.3333, 0.4726], ["C", 0.6667, 0.6667, 0.4726], ["C", 0.8333, 0.0, 0.4726], ["C", 0.6667, 0.1667, 0.4726], ["C", 0.8333, 0.5, 0.4726], ["C", 0.0, 0.8333, 0.4726], ["C", 0.0, 0.3333, 0.4726], ["Si", 0.1667, 0.6667, 0.4316], ["Si", 0.3333, 0.0, 0.4316], ["Si", 0.1667, 0.1667, 0.4316], ["Si", 0.3333, 0.5, 0.4316], ["Si", 0.5, 0.8333, 0.4316], ["Si", 0.5, 0.3333, 0.4316], ["Si", 0.6667, 0.6667, 0.4316], ["Si", 0.8333, 0.0, 0.4316], ["Si", 0.6667, 0.1667, 0.4316], ["Si", 0.8333, 0.5, 0.4316], ["Si", 0.0, 0.8333, 0.4316], ["Si", 0.0, 0.3333, 0.4316], ["C", 1.0, 0.5, 0.418], ["C", 0.1667, 0.8333, 0.418], ["C", 0.0, 0.0, 0.418], ["C", 0.1667, 0.3333, 0.418], ["C", 0.3333, 0.6667, 0.418], ["C", 0.3333, 0.1667, 0.418], ["C", 0.5, 0.5, 0.418], ["C", 0.6667, 0.8333, 0.418], ["C", 0.5, 1.0, 0.418], ["C", 0.6667, 0.3333, 0.418], ["C", 0.8333, 0.6667, 0.418], ["C", 0.8333, 0.1667, 0.418], ["Si", 1.0, 0.5, 0.3768], ["Si", 0.1667, 0.8333, 0.3768], ["Si", 0.0, 0.0, 0.3768], ["Si", 0.1667, 0.3333, 0.3768], ["Si", 0.3333, 0.6667, 0.3768], ["Si", 0.3333, 0.1667, 0.3768], ["Si", 0.5, 0.5, 0.3768], ["Si", 0.6667, 0.8333, 0.3768], ["Si", 0.5, 1.0, 0.3768], ["Si", 0.6667, 0.3333, 0.3768], ["Si", 0.8333, 0.6667, 0.3768], ["Si", 0.8333, 0.1667, 0.3768], ["C", 0.1667, 0.6667, 0.3631], ["C", 0.3333, 0.0, 0.3631], ["C", 0.1667, 0.1667, 0.3631], ["C", 0.3333, 0.5, 0.3631], ["C", 0.5, 0.8333, 0.3631], ["C", 0.5, 0.3333, 0.3631], ["C", 0.6667, 0.6667, 0.3631], ["C", 0.8333, 0.0, 0.3631], ["C", 0.6667, 0.1667, 0.3631], ["C", 0.8333, 0.5, 0.3631], ["C", 0.0, 0.8333, 0.3631], ["C", 0.0, 0.3333, 0.3631], ["H", 0.1667, 0.6667, 0.3399], ["H", 0.3333, 0.0, 0.3399], ["H", 0.1667, 0.1667, 0.3399], ["H", 0.3333, 0.5, 0.3399], ["H", 0.5, 0.8333, 0.3399], ["H", 0.5, 0.3333, 0.3399], ["H", 0.6667, 0.6667, 0.3399], ["H", 0.8333, 0.0, 0.3399], ["H", 0.6667, 0.1667, 0.3399], ["H", 0.8333, 0.5, 0.3399], ["H", 0.0, 0.8333, 0.3399], ["H", 0.0, 0.3333, 0.3399], ["Si", 0.9984, 0.4994, 0.0016], ["Si", 0.1675, 0.8341, 0.0021], ["Si", 0.0012, 0.9989, 0.9999], ["Si", 0.1593, 0.3293, 0.0016], ["Si", 0.3324, 0.6625, 0.9994], ["Si", 0.3355, 0.1679, 0.0008], ["Si", 0.4978, 0.4953, 0.9999], ["Si", 0.6641, 0.8302, 0.9976], ["Si", 0.4972, 0.9963, 0.9998], ["Si", 0.6656, 0.3315, 0.0013], ["Si", 0.8334, 0.6651, 0.998], ["Si", 0.8277, 0.1645, 0.9984], ["C", 0.1677, 0.6662, 0.0136], ["C", 0.334, 0.0002, 0.0145], ["C", 0.1659, 0.1662, 0.0138], ["C", 0.3306, 0.4961, 0.0136], ["C", 0.4979, 0.8297, 0.0127], ["C", 0.5003, 0.3332, 0.0143], ["C", 0.6655, 0.6642, 0.0121], ["C", 0.8323, 0.9981, 0.0119], ["C", 0.6633, 0.1631, 0.0142], ["C", 0.8322, 0.5001, 0.0137], ["C", 0.9978, 0.8311, 0.0137], ["C", 0.9954, 0.3303, 0.0143], ["Si", 0.1674, 0.6668, 0.0548], ["Si", 0.3341, 0.0005, 0.055], ["Si", 0.1662, 0.1665, 0.0548], ["Si", 0.3331, 0.4995, 0.0547], ["Si", 0.4996, 0.8326, 0.0541], ["Si", 0.5, 0.3334, 0.055], ["Si", 0.6667, 0.6663, 0.0538], ["Si", 0.8329, 0.9996, 0.0538], ["Si", 0.6661, 0.1657, 0.0547], ["Si", 0.833, 0.5004, 0.0547], ["Si", 0.9987, 0.8326, 0.0546], ["Si", 0.9986, 0.3322, 0.0549], ["C", 0.1667, 0.5, 0.0683], ["C", 0.3333, 0.8333, 0.0683], ["C", 0.1667, 1.0, 0.0683], ["C", 0.3333, 0.3333, 0.0683], ["C", 0.5, 0.6667, 0.0683], ["C", 0.5, 0.1667, 0.0683], ["C", 0.6667, 0.5, 0.0683], ["C", 0.8333, 0.8333, 0.0683], ["C", 0.6667, 1.0, 0.0683], ["C", 0.8333, 0.3333, 0.0683], ["C", 0.0, 0.6667, 0.0683], ["C", 0.0, 0.1667, 0.0683], ["Si", 0.1667, 0.5, 0.1095], ["Si", 0.3333, 0.8333, 0.1095], ["Si", 0.1667, 1.0, 0.1095], ["Si", 0.3333, 0.3333, 0.1095], ["Si", 0.5, 0.6667, 0.1095], ["Si", 0.5, 0.1667, 0.1095], ["Si", 0.6667, 0.5, 0.1095], ["Si", 0.8333, 0.8333, 0.1095], ["Si", 0.6667, 1.0, 0.1095], ["Si", 0.8333, 0.3333, 0.1095], ["Si", 0.0, 0.6667, 0.1095], ["Si", 0.0, 0.1667, 0.1095], ["C", 0.1667, 0.6667, 0.1232], ["C", 0.3333, 0.0, 0.1232], ["C", 0.1667, 0.1667, 0.1232], ["C", 0.3333, 0.5, 0.1232], ["C", 0.5, 0.8333, 0.1232], ["C", 0.5, 0.3333, 0.1232], ["C", 0.6667, 0.6667, 0.1232], ["C", 0.8333, 0.0, 0.1232], ["C", 0.6667, 0.1667, 0.1232], ["C", 0.8333, 0.5, 0.1232], ["C", 0.0, 0.8333, 0.1232], ["C", 0.0, 0.3333, 0.1232], ["Si", 0.1667, 0.6667, 0.1642], ["Si", 0.3333, 0.0, 0.1642], ["Si", 0.1667, 0.1667, 0.1642], ["Si", 0.3333, 0.5, 0.1642], ["Si", 0.5, 0.8333, 0.1642], ["Si", 0.5, 0.3333, 0.1642], ["Si", 0.6667, 0.6667, 0.1642], ["Si", 0.8333, 0.0, 0.1642], ["Si", 0.6667, 0.1667, 0.1642], ["Si", 0.8333, 0.5, 0.1642], ["Si", 0.0, 0.8333, 0.1642], ["Si", 0.0, 0.3333, 0.1642], ["C", 1.0, 0.5, 0.1778], ["C", 0.1667, 0.8333, 0.1778], ["C", 0.0, 0.0, 0.1778], ["C", 0.1667, 0.3333, 0.1778], ["C", 0.3333, 0.6667, 0.1778], ["C", 0.3333, 0.1667, 0.1778], ["C", 0.5, 0.5, 0.1778], ["C", 0.6667, 0.8333, 0.1778], ["C", 0.5, 1.0, 0.1778], ["C", 0.6667, 0.3333, 0.1778], ["C", 0.8333, 0.6667, 0.1778], ["C", 0.8333, 0.1667, 0.1778], ["Si", 1.0, 0.5, 0.219], ["Si", 0.1667, 0.8333, 0.219], ["Si", 0.0, 0.0, 0.219], ["Si", 0.1667, 0.3333, 0.219], ["Si", 0.3333, 0.6667, 0.219], ["Si", 0.3333, 0.1667, 0.219], ["Si", 0.5, 0.5, 0.219], ["Si", 0.6667, 0.8333, 0.219], ["Si", 0.5, 1.0, 0.219], ["Si", 0.6667, 0.3333, 0.219], ["Si", 0.8333, 0.6667, 0.219], ["Si", 0.8333, 0.1667, 0.219], ["C", 0.1667, 0.6667, 0.2327], ["C", 0.3333, 0.0, 0.2327], ["C", 0.1667, 0.1667, 0.2327], ["C", 0.3333, 0.5, 0.2327], ["C", 0.5, 0.8333, 0.2327], ["C", 0.5, 0.3333, 0.2327], ["C", 0.6667, 0.6667, 0.2327], ["C", 0.8333, 0.0, 0.2327], ["C", 0.6667, 0.1667, 0.2327], ["C", 0.8333, 0.5, 0.2327], ["C", 0.0, 0.8333, 0.2327], ["C", 0.0, 0.3333, 0.2327], ["H", 0.1667, 0.6667, 0.2559], ["H", 0.3333, 0.0, 0.2559], ["H", 0.1667, 0.1667, 0.2559], ["H", 0.3333, 0.5, 0.2559], ["H", 0.5, 0.8333, 0.2559], ["H", 0.5, 0.3333, 0.2559], ["H", 0.6667, 0.6667, 0.2559], ["H", 0.8333, 0.0, 0.2559], ["H", 0.6667, 0.1667, 0.2559], ["H", 0.8333, 0.5, 0.2559], ["H", 0.0, 0.8333, 0.2559], ["H", 0.0, 0.3333, 0.2559], ["N", 0.1991, 0.0904, 0.6857], ["Pr", 0.5423, 0.2169, 0.7732], ["O", 0.3733, 0.8646, 0.6735], ["O", 0.3709, 0.5938, 0.8092], ["Pr", 0.4913, 0.7815, 0.9205], ["O", 0.4811, 0.7298, 0.8662], ["Pr", 0.1688, 0.9391, 0.7982], ["O", 0.58, 0.4082, 0.8205], ["O", 0.6684, 0.3162, 0.6304], ["O", 0.9532, 0.5084, 0.7284], ["O", 0.3083, 0.4733, 0.9125], ["O", 0.8116, 0.6386, 0.6314], ["Al", 0.954, 0.7992, 0.866], ["O", 0.8519, 0.1885, 0.6308], ["O", 0.7834, 0.2739, 0.769], ["Al", 0.4187, 0.6383, 0.7092], ["Pr", 0.2683, 0.6927, 0.8429], ["O", 0.6949, 0.8582, 0.7973], ["Al", 0.1636, 0.4835, 0.8945], ["Al", 0.413, 0.2601, 0.829], ["O", 0.5479, 0.0145, 0.6306], ["O", 0.5124, 0.0064, 0.7522], ["O", 0.9036, 0.6998, 0.9007], ["Pr", 0.0694, 0.6802, 0.9281], ["O", 0.6125, 0.6499, 0.9102], ["Al", 0.2147, 0.7258, 0.6574], ["O", 0.3266, 0.6966, 0.6308], ["Pr", 0.8877, 0.0176, 0.6705], ["Pr", 0.1663, 0.1925, 0.7297], ["N", 0.9845, 0.398, 0.911], ["N", 0.1654, 0.4361, 0.8565], ["O", 0.1751, 0.8489, 0.9668], ["O", 0.2072, 0.7398, 0.7942], ["Al", 0.8244, 0.7948, 0.8035], ["O", 0.3238, 0.1585, 0.631], ["Al", 0.2601, 0.4156, 0.7978], ["O", 0.3306, 0.6397, 0.9632], ["O", 0.5896, 0.1938, 0.9151], ["Pr", 0.4492, 0.7729, 0.7714], ["N", 0.8924, 0.4586, 0.8321], ["O", 0.9776, 0.982, 0.8091], ["O", 0.5145, 0.7007, 0.6762], ["Al", 0.0166, 0.3805, 0.657], ["O", 0.8918, 0.7201, 0.7756], ["Al", 0.3201, 0.4734, 0.9501], ["O", 0.1686, 0.8419, 0.6331], ["Pr", 0.8574, 0.1076, 0.7869], ["O", 0.2401, 0.684, 0.8968], ["Pr", 0.3721, 0.0448, 0.8808], ["Pr", 0.3211, 0.3451, 0.6631], ["Al", 0.4711, 0.4753, 0.7421], ["O", 0.6598, 0.3239, 0.9658], ["O", 0.8002, 0.7857, 0.6846], ["O", 0.6739, 0.4334, 0.8758], ["Pr", 0.9695, 0.5362, 0.7811], ["O", 0.8386, 0.6635, 0.9621], ["O", 0.8926, 0.1814, 0.8411], ["Al", 0.0029, 0.3733, 0.8333], ["O", 0.3187, 0.3898, 0.7639], ["O", 0.4763, 0.478, 0.9639], ["Al", 0.6612, 0.664, 0.6586], ["O", 0.9355, 0.9523, 0.8773], ["O", 0.6807, 0.5118, 0.6768], ["O", 0.0251, 0.0006, 0.964], ["O", 0.3593, 0.2456, 0.8662], ["O", 0.3634, 0.4405, 0.7088], ["Al", 0.1795, 0.0064, 0.6504], ["Al", 0.1895, 0.0096, 0.9506], ["O", 0.5992, 0.4207, 0.7424], ["Pr", 0.3221, 0.9396, 0.7162], ["O", 0.0253, 0.9991, 0.6312], ["O", 0.2696, 0.071, 0.7539], ["O", 0.2626, 0.2705, 0.8161], ["Pr", 0.4892, 0.523, 0.8666], ["O", 0.1477, 0.3495, 0.6316], ["Al", 0.535, 0.8753, 0.6608], ["O", 0.0247, 0.2653, 0.6857], ["Al", 0.6461, 0.1632, 0.9491], ["O", 0.0719, 0.3696, 0.7972], ["Al", 0.7898, 0.4774, 0.6517], ["N", 0.2959, 0.6869, 0.7281], ["O", 0.9801, 0.5005, 0.6306], ["Al", 0.6982, 0.1742, 0.6512], ["N", 0.6794, 0.0463, 0.6805], ["Pr", 0.6762, 0.4846, 0.9264], ["O", 0.149, 0.3391, 0.9645], ["O", 0.101, 0.7472, 0.6927], ["Al", 0.7525, 0.5075, 0.8402], ["Al", 0.98, 0.3383, 0.9478], ["O", 0.9267, 0.1132, 0.7397], ["O", 0.673, 0.8293, 0.6335], ["Pr", 0.808, 0.6395, 0.7204], ["Pr", 0.8438, 0.8736, 0.9265], ["O", 0.5047, 0.0004, 0.964], ["O", 0.3305, 0.1634, 0.9655], ["N", 0.8217, 0.1799, 0.9615], ["N", 0.7972, 0.7014, 0.8396], ["Pr", 0.105, 0.1689, 0.856], ["O", 0.1386, 0.8729, 0.8524], ["O", 0.5688, 0.0418, 0.8592], ["O", 0.831, 0.3522, 0.6714], ["O", 0.66, 0.8256, 0.9625], ["Pr", 0.7076, 0.9219, 0.8555], ["Pr", 0.8177, 0.2353, 0.718], ["O", 0.4001, 0.1031, 0.8156], ["O", 0.5499, 0.6637, 0.7379], ["O", 0.1482, 0.5476, 0.6746], ["O", 0.0043, 0.4984, 0.9661], ["Pr", 0.7626, 0.2605, 0.8785], ["Al", 0.1195, 0.6061, 0.7094], ["O", 0.1828, 0.9619, 0.9152], ["O", 0.7075, 0.9665, 0.905], ["O", 0.5146, 0.5186, 0.6324]]}, "definitions": "The barrier for holes is the channel's valence edge less the insulator's, and that for electrons is the insulator's conduction edge less the channel's. By our own rule, the glass's valence edge passes over one filled level for every 20 anions, which in oxides usually puts it 0.2 to 0.7 eV under the highest, and with nitrogen can put it further. Its conduction edge passes over up to as many empty levels that are spread over fewer than ten atoms.", "run_times": ["r²SCAN and HSE06 on the channel's crystal in our DFT code (8 atoms): 8 s on 16 vCPUs (Intel Xeon).", "melt, quench and vibrations of the glass with PET-MAD, 6 runs (107 atoms): 2,392 to 2,461 s each on 4 vCPUs (AMD EPYC).", "r²SCAN relaxation of the glass in our DFT code, 6 runs (107 atoms): 194 to 484 s each on 16 vCPUs (AMD EPYC, Intel Xeon).", "levels of the glass in our DFT code, once with HSE06 and twice with dielectric-dependent PBE0, 6 runs (107 atoms): 194 to 352 s each on 16 vCPUs (AMD EPYC).", "melt and quench of the insulator on the channel with PET-MAD, 10 runs (281 atoms): 1,288 to 14,490 s each on 16 vCPUs (AMD EPYC).", "r²SCAN relaxation of the stack in our DFT code, 10 runs (377 atoms): 204 to 873 s each on 16 vCPUs (AMD EPYC, Intel Xeon)."]}